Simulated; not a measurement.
{"formula": "LiTaOsSn", "space_group": "F-43m", "property": "effective masses", "method": {"name": "r²SCAN without spin–orbit coupling or phonons, as the bare bands' conductivity masses, averaged over each edge's carriers at 300 K", "program": "The DFT code and BoltzTraP2 26.3.1", "known_error": "We have no test on the edges of a gap that may lie between d levels, whose masses depend strongly on the functional."}, "notes": ["The distance to the next band is the least at one k-point, among the states within 0.1 eV of the edge.", "Spin–orbit coupling on its heavy atoms can change the masses markedly.", "Spin–orbit coupling splits a degenerate valence top, and in our tests on nine cubic crystals made the holes' density-of-states mass 1.8 times lighter.", "The remaining notes are on the crystal's structure and ground state.", "In an intermetallic compound, boride, carbide or silicide of a transition metal, the gap in r²SCAN can be too wide as well as too narrow."], "values": {"electron_mass_mₑ": 0.45, "electron_density_of_states_mass_mₑ": 0.9, "effective_density_of_conduction_states_at_300_K_per_cm3": 2.1e+19, "conduction_bottom_at": "X", "distance_to_the_next_conduction_band_eV": 1.2, "hole_mass_mₑ": 0.53, "hole_density_of_states_mass_mₑ": 2.1, "effective_density_of_valence_states_at_300_K_per_cm3": 7.8e+19, "valence_top_at": "L", "distance_to_the_next_valence_band_eV": 0.0}, "structure": {"cell": {"a": 6.32}, "sites": [["Li", "4a", 0, 0, 0], ["Ta", "4c", 0.25, 0.25, 0.25], ["Os", "4b", 0.5, 0.5, 0.5], ["Sn", "4d", 0.75, 0.75, 0.75]], "relaxed_in": "r²SCAN", "starting_structure": "a calculated one from the Open Quantum Materials Database"}, "ground_state": {"method": "r²SCAN", "program": "dft", "energy_above_hull_meV_per_atom": 20, "magnetic_order": "none"}, "notes_on_the_results": {"notes": ["Two bands meet at the valence top, to within 5 meV."]}, "run_times": {"this_property": ["r²SCAN single point with band energies, 6 runs (4 atoms, 5×5×5 k-mesh): from 5 s (bands at 35 k-points) to 12 s (bands at 320 k-points) on 4 vCPUs, summing to 45 s.", "BoltzTraP2, band interpolation and Boltzmann transport (4 atoms, 3 bands, 439 irreducible k-points): 25 s on 4 vCPUs (AMD EPYC).", "Together these used 4.7 vCPU-minutes."]}}